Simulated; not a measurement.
{"formula": "Ba3Pb2(BO3)3Cl", "space_group": "C222_1", "property": "effective masses", "method": {"name": "r²SCAN without spin–orbit coupling or phonons, as the bare bands' conductivity masses, averaged over each edge's carriers at 300 K", "program": "The DFT code and BoltzTraP2 26.3.1", "known_error": "Without spin–orbit coupling, masses in compounds of Tl, Pb, Bi, Po or At can be far off, and in our tests on two lead chalcogenides were about four times the measured ones or more."}, "notes": ["A carrier's mass is the harmonic mean over directions.", "The distance to the next band is the least at one k-point, among the states within 0.1 eV of the edge.", "Spin–orbit coupling on its heavy atoms can change the masses markedly.", "The remaining notes are on the crystal's structure and ground state.", "The gap in r²SCAN is typically 20 to 30% too narrow, by our tests.", "With spin–orbit coupling a gap in r²SCAN is usually too narrow, so it needn't be nearer the real one than the gap without."], "values": {"electron_mass_mₑ": 2.3, "electron_masses_by_direction_mₑ": {"along b": 1.2, "along c": 3.1, "along a": 6.0}, "electron_density_of_states_mass_mₑ": 2.6, "effective_density_of_conduction_states_at_300_K_per_cm3": 1.1e+20, "conduction_bottom_at": "Γ", "distance_to_the_next_conduction_band_eV": 0.16, "hole_mass_mₑ": 1.2, "hole_masses_by_direction_mₑ": {"along c": 0.87, "along a": 1.2, "along b": 1.7}, "hole_density_of_states_mass_mₑ": 1.1, "effective_density_of_valence_states_at_300_K_per_cm3": 3.1e+19, "valence_top_at": "Γ", "distance_to_the_next_valence_band_eV": 0.27}, "structure": {"cell": {"a": 10.508, "b": 14.358, "c": 7.968}, "sites": [["Ba", "4a", 0.2347, 0, 0], ["Ba", "4b", 0, 0.3484, 0.25], ["Ba", "4b", 0, 0.6437, 0.25], ["Pb", "8c", 0.1468, 0.1206, 0.4227], ["B", "4a", 0.6241, 0, 0], ["B", "8c", 0.2093, 0.2166, 0.0429], ["O", "4a", 0.493, 0, 0], ["O", "8c", 0.1331, 0.1623, 0.1448], ["O", "8c", 0.163, 0.3016, 0.9888], ["O", "8c", 0.1714, 0.3129, 0.4953], ["O", "8c", 0.1883, 0.4917, 0.8482], ["Cl", "4b", 0, 0.9421, 0.25]], "relaxed_in": "r²SCAN", "starting_structure": "a measured one from the Crystallography Open Database"}, "ground_state": {"method": "r²SCAN", "program": "dft", "energy_above_hull_meV_per_atom": 0, "magnetic_order": "none"}, "run_times": {"this_property": ["r²SCAN single point with band energies, 5 runs (36 atoms, 3×3×3 k-mesh): from 24 s (bands at 24 k-points) to 2.7 min (bands at 320 k-points) on 16 vCPUs (AMD EPYC), summing to 9.8 min.", "BoltzTraP2, band interpolation and Boltzmann transport (36 atoms, 6 bands, 396 irreducible k-points): 3 s on 4 vCPUs (AMD EPYC).", "Together these used 2.6 vCPU-hours."]}}